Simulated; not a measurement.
{"formula": "NaIO4", "space_group": "I4_1/a", "property": "relaxed structure and ground state", "method": {"name": "BLYP", "program": "dft", "in_general": "The crystal is relaxed with density functional theory in a plane-wave PAW code, using BLYP, a GGA functional, with spin. DFT starts from a learned potential's guess (PET-MAD or PET-OMat) where that lies near the starting structure, and from the starting structure too where the guess goes far. A few collinear magnetic orders are tried wherever a moment survives, and the relaxation keeps the starting symmetry unless such an order lowers it. All this is at 0 K, for perfectly ordered crystals, without zero-point energy, spin–orbit coupling, a Hubbard U or long-range dispersion forces."}, "structure": {"origin_choice": 2, "cell": {"a": 5.481, "c": 12.645}, "sites": [["Na", "4a", 0, 0.25, 0.125], ["I", "4b", 0, 0.25, 0.625], ["O", "16f", 0.1485, 0.0145, 0.7027]], "relaxed_in": "BLYP", "starting_structure": "a measured one from the Crystallography Open Database", "before_relaxation": {"space_group": "I4_1/a", "origin_choice": 2, "cell": {"a": 5.337, "c": 11.947}, "sites": [["Na", "4a", 0, 0.25, 0.125], ["I", "4b", 0, 0.25, 0.625], ["O", "16f", 0.1501, 0.0159, 0.7056]]}}, "values": {"volume_Å3_per_atom": 15.83, "density_g_per_cm3": 3.74, "formation_energy_eV_per_atom": -0.541, "band_gap_eV": 1.78, "least_direct_gap_eV": 1.83, "magnetic_order": "none"}, "measured": ["Measured at an unlisted temperature: a = 5.337 Å and c = 11.947 Å (Kálmán and Cruickshank, Acta Crystallographica B 26, 1782, 1970; COD 2106357). The relaxed volume is 11.6% larger. In the measured cell, the relaxed fractional coordinates put every atom within 0.04 Å of its measured place."], "notes_on_the_results": {"notes": ["Relaxed NaIO₄: space group I4_1/a, 12 atoms in the primitive cell, 15.83 Å³ per atom, 3.74 g/cm³", "Neighbours: Na has 8 O (4 at 2.60 and 4 at 2.74 Å) [NaO₈ triangular dodecahedron]. I has 4 O at 1.82 Å [IO₄ tetrahedron, angles 107 to 114°]. O has 1 I at 1.82 Å and 2 Na at 2.60 and 2.74 Å.", "Formation energy: −0.541 eV per atom, from bcc Na (space group Im-3m), solid I₂ (space group Cmce) and O₂ molecules.", "Magnetism: no moments survive from a start with parallel spins.", "Band gap (BLYP): 1.78 eV, indirect, from a point near k = (0.14, 0.29, 0) to Γ. The least direct gap is 1.83 eV, at Γ. Here k is in the reciprocal axes of the conventional cell."]}, "run_times": {"this_calculation": ["BLYP single point, 2 runs (12 atoms): 4 s (200 k-points) and 5 s (75 k-points, spin-polarised) on 4 vCPUs (AMD EPYC).", "BLYP relaxation, 2 runs (12 atoms, 75 k-points): 5 s (2 steps) and 32 s (11 steps) on 4 vCPUs.", "BLYP single point with band energies, 2 runs (12 atoms, 75 k-points): 3 s (bands at 13 k-points) and 8 s (bands at 45 k-points) on 4 vCPUs.", "Together these used 3.8 vCPU-minutes."]}}